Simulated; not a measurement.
{"material": "Os(0001) on Ga₂O₃(100) (β-gallia structure)", "family": "metal films on oxides and halides", "design": {"metal": "Os(0001)", "substrate": "Ga2O3(100)"}, "interface": "Os(0001) on Ga₂O₃(100) (β-gallia structure)", "metal_structure": "hcp", "model": "A clean film on a clean face, at 0 K. It is strained to a common cell with at least six of its atoms to a layer, and never to a smaller one or a multiple of that, even where the two lattices match, so it usually meets the face at many different sites. The work of adhesion is the work to part them, or twice the metal's surface energy if that is less. The contact angle follows from it by the Young–Dupré equation.", "method": "r²SCAN+rVV10 with PAW at 450 eV, in the DFT code. The learned potential PET-MAD searched for the face's reconstruction and the film's placing, and DFT relaxed the lowest that it found, with the ceramic's lower half held and the film's outer layers rigid. There is no dipole correction. Each material's crystal and surface energy, and an insulator's band edges, were calculated once beforehand, and aren't among this design's timed runs.", "check_against_measurements": {"summary": "The work of adhesion was compared with published wetting, mostly read at second hand (Harding 1970, Ogino 1973, Li 1992, Gladkikh 2015, and others). Nearly all is of liquid drops, whose works were divided by 0.78, the median ratio of the liquids' measured tensions to the calculated surface energies. On 46 pairs, changes were 0.73 J/m² off, against 0.84 for predicting none, but changes of substrate alone were no better than predicting none, and Fe, Co and Ni on silica came out about 1 J/m² too low. So the least change is supported only for a change of metal. A single contact angle, fitted to all pairs, does better, at 0.60. Pairs that reacted in the laboratory were left out, though some are allowed here, such as Ti on MgO. The angle was not scored, and the height and the barrier are unchecked. Three pairs that were found later, on Y₂O₃ and BaTiO₃, were missed by 0.4 to 0.6 J/m², and leave those figures nearly as they are. Only 16 of the listed crystals were compared, so the rest are unchecked, as are films of Sb, Bi and compounds.", "properties": {"work of adhesion": {"bar": "missed, with an error in a change of 0.73 J/m² where at most 0.45 was allowed, and 73% of signs right where 80% were needed", "least_change_taken_as_resolved": "0.8 J/m²"}}, "failed": {"a work of adhesion's change between two substrates": "an error in a change of 0.68 J/m², against a bar of 0.45 and 0.60 for predicting no change"}}, "warnings": ["A barrier below about 1 eV may be no barrier at all, since r²SCAN's Fermi level stops near its own conduction edge, which lies up to 0.8 eV below HSE06's."], "work_of_adhesion_J_per_m2": 1.14, "work_to_part_J_per_m2": 1.14, "work_to_part_before_sides_relax_J_per_m2": 2.04, "work_to_part_by_PET_MAD_J_per_m2": 0.64, "given_back_as_sides_relax_J_per_m2": {"film": 0.1, "ceramic": 0.8}, "contact_angle_degrees": 133, "metal_surface_energy_J_per_m2": 3.64, "ceramic_surface_energy_mean_of_both_faces_J_per_m2": 0.88, "first_layer_above_highest_ceramic_atom_angstrom": 2.17, "first_layer_to_nearest_ceramic_atom": {"Os–O": {"least_angstrom": 2.21, "mean_angstrom": 2.53, "film_atoms": 8, "film_atoms_near_the_least": 6, "near_means_within_angstrom": 0.35}, "Os–Ga": {"least_angstrom": 2.46, "mean_angstrom": 3.02, "film_atoms": 8, "film_atoms_near_the_least": 3, "near_means_within_angstrom": 0.35}}, "in_the_top_angstrom_of_a_cell_of_the_bare_face": "2 O and 2 Ga", "area_angstrom2": 52.7, "film_principal_strains": [0.0611, -0.0382], "angle_as_laid_between_film_shortest_in_plane_bond_and_face_shortest_repeat_degrees": 32.5, "k_mesh": [4, 3, 1], "electron_barrier_with_HSE06_edges_eV": 0.33, "ceramic_HSE06_gap_on_its_mesh_eV": 4.26, "barrier_range_over_the_middle_atoms_eV": 0.64, "barrier_definition": "The bulk's HSE06 conduction edge, lined up on the electrostatic potential at the slab's middle atoms, less the slab's r²SCAN+rVV10 Fermi level. The range is the span of those atoms' line-ups. That span is between single sites of a thin, relaxed slab, and isn't the mean's error. In 173 test designs the innermost atoms alone moved the mean by at most about 0.25 eV.", "bulk_HSE06_and_r2SCAN_edges_seconds_on_16_CPUs": 66, "crystals": ["Ga₂O₃ is indexed in C2/m, with a = 12.210 Å, b = 3.032 Å, c = 5.794 Å, β = 103.8°, as DFT relaxed it."], "structure_relaxed_by_PET_MAD": {"cell_angstrom": [[0.0, 5.794, 0.0], [-9.097, 0.0, 0.0], [0.0, 0.0, 29.84]], "elements": ["O", "O", "O", "O", "O", "O", "Ga", "Ga", "Ga", "Ga", "Ga", "Ga", "O", "O", "O", "O", "O", "O", "Ga", "Ga", "Ga", "Ga", "Ga", "Ga", "O", "O", "O", "O", "O", "O", "O", "O", "O", "O", "O", "O", "Ga", "Ga", "Ga", "Ga", "Ga", "Ga", "O", "O", "O", "O", "O", "O", "Ga", "Ga", "Ga", "Ga", "Ga", "Ga", "O", "O", "O", "O", "O", "O", "Os", "Os", "Os", "Os", "Os", "Os", "Os", "Os", "Os", "Os", "Os", "Os", "Os", "Os", "Os", "Os", "Os", "Os", "Os", "Os", "Os", "Os", "Os", "Os", "Os", "Os", "Os", "Os", "Os", "Os", "Os", "Os"], "positions_angstrom": [[-6.066, 5.622, 5.5], [-3.034, 5.622, 5.5], [-0.001, 5.622, 5.5], [-6.063, 3.113, 5.521], [-3.031, 3.113, 5.521], [-9.095, 3.113, 5.521], [-4.549, 4.37, 5.765], [-1.517, 4.37, 5.765], [-7.582, 4.37, 5.765], [-6.063, 1.465, 6.404], [-3.031, 1.465, 6.404], [-9.096, 1.465, 6.404], [-4.548, 1.456, 7.475], [-1.515, 1.456, 7.475], [-7.58, 1.456, 7.475], [-4.548, 4.403, 7.658], [-1.515, 4.403, 7.658], [-7.58, 4.403, 7.658], [-6.064, 4.366, 8.669], [-3.032, 4.366, 8.669], [-9.096, 4.366, 8.669], [-4.548, 1.556, 9.451], [-1.516, 1.556, 9.451], [-7.581, 1.556, 9.451], [-6.064, 2.764, 9.529], [-3.032, 2.764, 9.529], [0.0, 2.764, 9.529], [-6.064, 0.158, 9.618], [-3.032, 0.158, 9.618], [0.0, 0.158, 9.618], [-4.526, 1.33, 11.496], [-1.538, 1.33, 11.497], [-7.58, 1.326, 11.463], [-4.523, 4.514, 11.608], [-1.54, 4.513, 11.61], [-7.581, 4.527, 11.513], [-6.059, 5.725, 11.587], [-3.032, 5.742, 11.622], [-0.007, 5.725, 11.589], [-4.517, 2.904, 12.474], [-1.544, 2.904, 12.48], [-7.58, 2.929, 12.373], [-6.078, 2.915, 13.46], [-3.034, 2.832, 13.628], [-9.079, 2.911, 13.463], [-6.071, 0.065, 13.524], [-3.03, 0.029, 13.648], [0.007, 0.064, 13.527], [-4.591, -0.02, 14.601], [-1.472, -0.02, 14.609], [-7.58, 0.146, 14.547], [-6.098, 2.962, 15.365], [-3.026, 2.882, 15.58], [-9.054, 2.968, 15.369], [-4.63, 4.17, 15.557], [-1.445, 4.158, 15.539], [-7.576, 4.387, 15.544], [-4.828, 1.46, 15.67], [-1.224, 1.454, 15.681], [-7.575, 1.759, 15.529], [-14.333, 9.767, 17.89], [-14.322, 6.819, 17.866], [-12.135, 8.247, 18.029], [-9.867, 9.696, 17.91], [-12.098, 5.317, 18.001], [-9.886, 6.844, 17.874], [-16.652, 8.106, 17.865], [-16.673, 5.215, 17.857], [-15.094, 8.237, 19.967], [-15.118, 5.346, 19.968], [-12.841, 6.728, 20.05], [-10.533, 8.224, 20.031], [-12.832, 9.691, 20.059], [-10.53, 5.362, 20.032], [-17.373, 6.742, 19.96], [-17.372, 9.629, 19.964], [-14.364, 9.668, 22.184], [-14.364, 6.77, 22.184], [-12.09, 8.219, 22.184], [-9.815, 9.668, 22.184], [-12.09, 5.322, 22.184], [-9.815, 6.77, 22.184], [-16.638, 8.219, 22.184], [-16.638, 5.322, 22.184], [-15.122, 8.219, 24.34], [-15.122, 5.322, 24.34], [-12.848, 6.77, 24.34], [-10.574, 8.219, 24.34], [-12.848, 9.668, 24.34], [-10.574, 5.322, 24.34], [-17.396, 6.77, 24.34], [-17.396, 9.668, 24.34]]}, "structure_relaxed_by_DFT": {"cell_angstrom": [[0.0, 5.794, 0.0], [-9.097, 0.0, 0.0], [0.0, 0.0, 29.84]], "elements": ["O", "O", "O", "O", "O", "O", "Ga", "Ga", "Ga", "Ga", "Ga", "Ga", "O", "O", "O", "O", "O", "O", "Ga", "Ga", "Ga", "Ga", "Ga", "Ga", "O", "O", "O", "O", "O", "O", "O", "O", "O", "O", "O", "O", "Ga", "Ga", "Ga", "Ga", "Ga", "Ga", "O", "O", "O", "O", "O", "O", "Ga", "Ga", "Ga", "Ga", "Ga", "Ga", "O", "O", "O", "O", "O", "O", "Os", "Os", "Os", "Os", "Os", "Os", "Os", "Os", "Os", "Os", "Os", "Os", "Os", "Os", "Os", "Os", "Os", "Os", "Os", "Os", "Os", "Os", "Os", "Os", "Os", "Os", "Os", "Os", "Os", "Os", "Os", "Os"], "positions_angstrom": [[-6.066, 5.622, 5.5], [-3.034, 5.622, 5.5], [-0.001, 5.622, 5.5], [-6.063, 3.113, 5.521], [-3.031, 3.113, 5.521], [-9.095, 3.113, 5.521], [-4.549, 4.37, 5.765], [-1.517, 4.37, 5.765], [-7.582, 4.37, 5.765], [-6.063, 1.465, 6.404], [-3.031, 1.465, 6.404], [-9.096, 1.465, 6.404], [-4.548, 1.456, 7.475], [-1.515, 1.456, 7.475], [-7.58, 1.456, 7.475], [-4.548, 4.403, 7.658], [-1.515, 4.403, 7.658], [-7.58, 4.403, 7.658], [-6.064, 4.366, 8.669], [-3.032, 4.366, 8.669], [-9.096, 4.366, 8.669], [-4.548, 1.556, 9.451], [-1.516, 1.556, 9.451], [-7.581, 1.556, 9.451], [-6.064, 2.764, 9.529], [-3.032, 2.764, 9.529], [0.0, 2.764, 9.529], [-6.064, 0.158, 9.618], [-3.032, 0.158, 9.618], [0.0, 0.158, 9.618], [-4.531, 1.336, 11.467], [-1.535, 1.338, 11.47], [-7.581, 1.333, 11.433], [-4.525, 4.515, 11.573], [-1.541, 4.515, 11.577], [-7.582, 4.514, 11.46], [-6.066, 5.716, 11.586], [-3.033, 5.745, 11.633], [-0.001, 5.718, 11.59], [-4.525, 2.91, 12.465], [-1.538, 2.913, 12.473], [-7.578, 2.934, 12.368], [-6.081, 2.93, 13.444], [-3.036, 2.831, 13.584], [-9.074, 2.932, 13.442], [-6.094, 0.067, 13.482], [-3.038, 0.045, 13.615], [0.023, 0.07, 13.487], [-4.611, -0.007, 14.566], [-1.463, 0.005, 14.57], [-7.582, 0.2, 14.548], [-6.089, 2.967, 15.371], [-3.018, 2.947, 15.554], [-9.056, 3.0, 15.367], [-4.63, 4.183, 15.503], [-1.458, 4.18, 15.471], [-7.578, 4.471, 15.582], [-4.98, 1.384, 15.674], [-1.097, 1.416, 15.661], [-7.581, 1.813, 15.5], [-14.3, 9.782, 17.815], [-14.341, 6.746, 17.826], [-12.135, 8.174, 17.949], [-9.882, 9.632, 17.851], [-12.071, 5.311, 17.93], [-9.859, 6.832, 17.81], [-16.641, 8.135, 17.816], [-16.664, 5.153, 17.793], [-15.082, 8.216, 19.898], [-15.122, 5.293, 19.895], [-12.842, 6.701, 19.959], [-10.536, 8.17, 19.937], [-12.816, 9.646, 19.959], [-10.523, 5.331, 19.941], [-17.355, 6.712, 19.877], [-17.374, 9.613, 19.887], [-14.368, 9.635, 22.058], [-14.368, 6.738, 22.058], [-12.094, 8.187, 22.058], [-9.819, 9.635, 22.058], [-12.094, 5.29, 22.058], [-9.819, 6.738, 22.058], [-16.642, 8.187, 22.058], [-16.642, 5.29, 22.058], [-15.126, 8.187, 24.214], [-15.126, 5.29, 24.214], [-12.852, 6.738, 24.214], [-10.578, 8.187, 24.214], [-12.852, 9.635, 24.214], [-10.578, 5.29, 24.214], [-17.4, 6.738, 24.214], [-17.4, 9.635, 24.214]]}, "run_times": ["search of a film's placings with PET-MAD (92 atoms): 46 s on 16 vCPUs (Intel Xeon).", "r²SCAN+rVV10 relaxation of a slab, 5 runs (32 to 92 atoms): 27 to 281 s each on 16 vCPUs (AMD EPYC, Intel Xeon).", "r²SCAN+rVV10 levels of a slab (92 atoms): 47 s on 16 vCPUs (AMD EPYC)."]}